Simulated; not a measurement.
{"formula": "Mn3Ni4Zn", "space_group": "R-3m", "property": "electric field gradients and quadrupole couplings", "method": {"name": "r²SCAN", "program": "our DFT code", "known_error": "In our tests on 74 crystals, none a known magnet or with a U, 83 quadrupole couplings lay typically 10% from the measured ones, but small ones can be far off, and in four salts with nearly degenerate d orbitals Fe's Mössbauer splittings were mostly 1.6 to 3 times too large."}, "notes": ["The gradients are for atoms at rest. Vzz is the tensor's principal value of largest size. A coupling is the size of eQVzz/h, for the isotope's tabulated quadrupole moment Q (Stone, IAEA, INDC(NDS)-0833, 2021). A site's number counts its element's sites in the structure's order.", "The gradients are those of the magnetic state, whose order, uneven filling of the orbitals or slight distortion can give a site a gradient or an asymmetry that the structure's symmetry forbids. Where it makes a site's atoms differ, the largest is given. An NQR line leaves out the hyperfine field of that order, which would split it.", "The remaining notes are on the crystal's structure and ground state.", "r²SCAN can give a metal moments that are too large, or that the real one lacks, and can choose the wrong order.", "r²SCAN's large moments on Mn made several metals' volumes over 5% too large in our tests."], "caution": "Some of these results are doubtful; see the notes after them.", "values": {"sites": {"Mn1": {"Vzz_1e21_V_per_m2": -0.61, "asymmetry": 0.0, "Vzz_axis": "along c (towards a neighbouring Ni)", "isotope": "55Mn", "quadrupole_coupling_size_MHz": 4.83, "highest_NQR_line_MHz": 1.45}, "Mn2": {"Vzz_1e21_V_per_m2": 0.03}, "Ni1": {"Vzz_1e21_V_per_m2": 0.45, "asymmetry": 0.0, "isotope": "61Ni", "quadrupole_coupling_size_MHz": 1.76, "highest_NQR_line_MHz": 0.882}, "Ni2": {"Vzz_1e21_V_per_m2": -0.08, "asymmetry": 0.0, "isotope": "61Ni", "quadrupole_coupling_size_MHz": 0.321, "highest_NQR_line_MHz": 0.161}, "Zn": {"Vzz_1e21_V_per_m2": 0.63, "asymmetry": 0.0, "isotope": "67Zn", "quadrupole_coupling_size_MHz": 1.86, "highest_NQR_line_MHz": 0.558}}}, "structure": {"cell": {"a": 4.097, "c": 20.12}, "sites": [["Mn", "3a", 0, 0, 0], ["Mn", "6c", 0, 0, 0.2485], ["Ni", "6c", 0, 0, 0.124], ["Ni", "6c", 0, 0, 0.3742], ["Zn", "3b", 0, 0, 0.5]], "relaxed_in": "r²SCAN", "starting_structure": "a calculated one from the Alexandria database"}, "ground_state": {"method": "r²SCAN", "program": "our DFT code", "energy_above_hull_meV_per_atom": 4, "magnetic_order": "ferromagnetic"}, "notes_on_the_results": {"notes": ["At Mn2, a coarser mesh of k-points changes the gradient by 23%.", "By Löwdin's projections, Mn1's d orbitals hold 5.66 electrons, and dxy + dx²−y² − (dxz + dyz)/2 − dz² is 0.00, with z along the axis of Vzz; Mn2's d orbitals hold 5.69 electrons, and dxy + dx²−y² − (dxz + dyz)/2 − dz² is 0.00, with z along the axis of Vzz. These counts move charge from anions to cations, so they compare only between sites with like neighbours, and to about 0.03 electron. A positive imbalance makes Vzz more positive, but uneven p orbitals, which aren't counted, often outweigh it.", "The gradient at Ni1 and Ni2 is less sure than the known error says. In our repeats of gradients over 0.3 × 10²¹ V/m² that passed our other checks, our DFT code's and VASP's sizes differed by over a quarter at 17 of 48 sites of Ni and 12 of 44 of Ir, against 4% of all others.", "At Ni1, Ni2 and Zn, a coarser mesh of k-points may change the gradient by up to a quarter, or by 0.04 × 10²¹ V/m² where it is small.", "At Mn2 the asymmetry comes out as 0.00, with Vzz along c (towards a neighbouring Ni), and 55Mn's coupling and highest NQR line as 0.256 and 0.077 MHz. Only Vzz is given as a value, and it shows only that the gradient is near zero, since in a metal so small a one may be mostly the k-mesh's noise."]}, "run_times": {"this_property": ["Our DFT code, r²SCAN single point with electric field gradients, 2 runs (8 atoms, spin-polarised): 66 s (2,048 k-points) and 97 s (4,000 k-points) on 16 vCPUs (Intel Xeon).", "Our DFT code, r²SCAN single point (8 atoms, 864 k-points, spin-polarised): 3.1 min on 4 vCPUs (Intel Xeon).", "Together these used 56 vCPU-minutes."]}}